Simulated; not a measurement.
{"formula": "VP4", "space_group": "C2/c", "property": "Bader charges", "method": {"name": "r²SCAN, with Bader's analysis of the density", "program": "our DFT code", "known_error": "In our tests on over 100 crystals, our DFT code's and VASP's mean charges of an element differed by 0.01 e in the median, and by about 0.3 e at most, in perchlorates, where our DFT code's match a calculation with all the electrons."}, "notes": ["Sites are numbered by element in the order of the structure's list, and are given only where an element's atoms differ by 0.05 e or more.", "A Bader charge is not an oxidation state: in a salt it's usually smaller, and in an alloy it also counts how the atoms share the space.", "Our own script averages the atoms' charges, and gives any maximum of the density on a bond between two like atoms of a non-metal or metalloid to those atoms.", "Electrons between the atoms, as in an electride, count as an atom's unless the density has a maximum there.", "The remaining notes are on the crystal's structure and ground state.", "A crystal with this formula and space group has been made, but this one began from another, predicted structure, and needn't have the same arrangement of atoms.", "r²SCAN can give a metal moments that are too large, or that the real one lacks, and can choose the wrong order."], "values": {"mean_charges_e": {"V": 1.18, "P": -0.3}, "charges_of_unlike_sites_e": {"P1": -0.41, "P2": -0.19, "P3": -0.44, "P4": -0.14}, "mean_basin_volumes_Å3": {"V": 10.2, "P": 17.8}}, "structure": {"cell": {"a": 5.285, "b": 11.087, "c": 11.179, "beta": 94.63}, "sites": [["V", "4c", 0.25, 0.25, 0], ["V", "4e", 0, 0.6155, 0.25], ["P", "8f", 0.0577, 0.4121, 0.5418], ["P", "8f", 0.0687, 0.0924, 0.5279], ["P", "8f", 0.1911, 0.2692, 0.2187], ["P", "8f", 0.1941, 0.0449, 0.7181]], "relaxed_in": "r²SCAN", "starting_structure": "a guess, made by putting other elements into another crystal's structure, and relaxing or resizing it with learned potentials"}, "ground_state": {"method": "r²SCAN", "program": "our DFT code", "energy_above_hull_meV_per_atom": 21, "magnetic_order": "ferrimagnetic"}, "notes_on_the_results": {"notes": ["The remaining notes are on the crystal's structure and ground state.", "The crystal lies 21 meV per atom above another structure of this formula, a measured one (COD 1536132) in space group C2/c too but with its atoms arranged differently."]}, "run_times": {"this_property": ["Our DFT code, r²SCAN single point with Bader charges (20 atoms, 320 k-points, spin-polarised): 69 s on 16 vCPUs (AMD EPYC)."]}}